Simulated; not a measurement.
{"formula": "CuSeO3", "space_group": "C2/m", "property": "band gap", "method": {"name": "HSE06, without phonons or spin–orbit coupling", "program": "dft", "known_error": "In our tests on nine magnetic oxides of copper, HSE06's gap was always wider than the measured one, by 1.4 eV on average."}, "notes": ["Excitations within a partly filled d shell can absorb light far below this gap.", "Coordinates of k are in the reciprocal axes of the conventional cell.", "The remaining notes are on the crystal's structure and ground state.", "r²SCAN binds monovalent Cu in oxides too weakly against divalent Cu and the metal, by about 0.1 eV for each Cu atom in our test against measurement. So it makes Cu₂O unstable against CuO and Cu, though the real one is stable.", "r²SCAN+rVV10 can choose the wrong magnetic order, or give one to a crystal that really has none."], "values": {"band_gap_eV": 3.27, "gap_type": "indirect", "valence_top_at": "zone-boundary point k = (0.5, 0.5, 0)", "conduction_bottom_at": "zone-boundary point k = (0, 1, 0)", "least_direct_gap_eV": 3.37, "least_direct_gap_at": "zone-boundary point k = (0.5, 0.5, 0)", "sizes_of_the_largest_moments_within_atomic_spheres_μB": {"Cu": 0.73}}, "measured": ["Measured on CuSeO3 (phase not stated): band gap 3.9 eV.", "Measured on SeCuO3 (monoclinic, P21/c): ordered moment 0.73 μB (for Cu, 1.5 K, neutron diffraction)."], "structure": {"cell": {"a": 6.433, "b": 7.054, "c": 6.929, "beta": 119.01}, "sites": [["Cu", "4e", 0.25, 0.25, 0], ["Se", "4i", 0.1574, 0, 0.3451], ["O", "4i", 0.136, 0, 0.8792], ["O", "8j", 0.2626, 0.1928, 0.2753]], "relaxed_in": "r²SCAN+rVV10", "starting_structure": "a calculated one from the Alexandria database"}, "ground_state": {"method": "r²SCAN+rVV10", "program": "dft", "energy_above_hull_meV_per_atom": 20, "band_gap_eV": 1.28, "magnetic_order": "antiferromagnetic"}, "notes_on_the_results": {"notes": ["The remaining notes are on the crystal's structure and ground state.", "The crystal lies 20 meV per atom above another structure of this formula, one from the Materials Project in space group Pbca."]}, "run_times": {"this_property": ["HSE06 single point with band energies (10 atoms, 63 k-points, bands at 7 k-points, spin-polarised): 27 s on 16 vCPUs (AMD EPYC)."]}}